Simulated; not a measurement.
{"formula": "Mn2FeAs", "space_group": "F-43m", "property": "relaxed structure and formation energy", "method": {"name": "r²SCAN", "program": "dft", "known_error": "On magnetic metals in our tests, it missed measured formation enthalpies by 0.08 eV per atom and volumes by 2% on average. Its competing phases and elements may have used any of our builds. Put on one zero, their energies agreed within 0.13 meV per atom in nine of ten, but about one magnetic run in fifty ended in another state."}, "notes": ["A learned potential took the relaxation's first steps, and DFT finished it. No distortion of lower symmetry was looked for, except any that an order of spins or orbitals brings, so the crystal may be unstable against one.", "The hull is built from a list of measured and predicted phases of these elements, in the same method. Most of those were relaxed by a learned potential and then loosely by DFT, which in a few left the potential's cell as it was.", "In our tests the cohesive energies of 22 transition metals missed by 0.4 eV per atom on average, and a compound carries its elements' errors in proportion.", "The states at the Fermi level are averaged over about 0.1 eV.", "A label such as Mn1 counts that element's sites, in the structure's order.", "Our list of phases has no other structure of this formula, so none was compared.", "r²SCAN puts the magnetic metals Cr, Fe and Co too low in energy beside many of their compounds, so one that has been made can seem unstable, most of all where that element is among its competing phases. In our tests, the formation energies of CoSb, Co₂P, Zr₂Co, HfCo₂, FeGe, FeSi and Cr₃Si lay about 0.1 to 0.2 eV per atom above measured ones, but those of Pt's alloys with Cr or Fe (CrPt₃, FePt, FePt₃ and Fe₃Pt) lay about as far below.", "r²SCAN can give a metal moments that are too large, or that the real one lacks, and can choose the wrong order.", "r²SCAN's large moments on Mn made several metals' volumes over 5% too large in our tests."], "caution": "Some of these results are doubtful; see the notes after them.", "values": {"formation_energy_eV_per_atom": -0.019, "energy_above_hull_meV_per_atom": 253, "cohesive_energy_eV_per_atom": 3.52, "band_gap_eV": 0.0, "states_at_fermi_level_per_eV_per_atom": 0.36, "unenhanced_sommerfeld_coefficient_mJ_per_K2_per_mol_of_atoms": 0.84, "density_g_per_cm3": 7.75, "volume_Å3_per_atom": 12.89, "magnetic_order": "antiferromagnetic", "kind_of_order_is_decided_in_this_method": true, "net_moment_μB_per_formula_unit": 0.0, "dimensions_of_bonding": 3, "is_polar": false, "nearest_neighbours_Å": {"Fe–As": 2.56, "Mn–Fe": 2.56, "Mn–Mn": 2.56}, "neighbours": {"Mn1": "4 Mn at 2.56 Å, 4 As at 2.56 Å and 6 Fe at 2.95 Å [MnAs₄ tetrahedron]", "Mn2": "4 Fe at 2.56 Å, 4 Mn at 2.56 Å and 6 As at 2.95 Å", "Fe": "10 Mn (4 at 2.56 and 6 at 2.95 Å) and 4 As at 2.56 Å [FeAs₄ tetrahedron]", "As": "4 Fe at 2.56 Å and 10 Mn (4 at 2.56 and 6 at 2.95 Å)"}, "lowest_mixture_of_other_formulas": [{"formula": "Mn2As", "space_group": "P4/nmm", "share_of_atoms": 0.75, "formation_energy_eV_per_atom": -0.364, "structure_is_from": "the Materials Project"}, {"formula": "Fe", "share_of_atoms": 0.25}], "energy_above_that_mixture_meV_per_atom": 253}, "structure": {"cell": {"a": 5.909}, "sites": [["Mn", "4a", 0, 0, 0], ["Mn", "4c", 0.25, 0.25, 0.25], ["Fe", "4b", 0.5, 0.5, 0.5], ["As", "4d", 0.75, 0.75, 0.75]], "relaxed_in": "r²SCAN", "before_relaxation": {"source": "a calculated one from the Open Quantum Materials Database", "space_group": "F-43m", "cell": {"a": 5.696}, "sites": [["Mn", "4a", 0, 0, 0], ["Mn", "4c", 0.25, 0.25, 0.25], ["Fe", "4b", 0.5, 0.5, 0.5], ["As", "4d", 0.75, 0.75, 0.75]]}}, "notes_on_the_results": {"notes": ["Through its 4 As, Mn1 shares faces with 4 Mn, edges with 6 Fe, and corners with 24 Mn (Mn–As–Mn 109 to 125°) and 4 Fe. Through its 6 As, Mn2 shares faces with 4 Mn and 4 Fe, edges with 12 Mn, and corners with 18 Mn (Mn–As–Mn 125 to 180°) and 12 Fe. Through its 4 As, Fe shares faces with 4 Mn, edges with 6 Mn, and corners with 16 Mn and 12 Fe (Fe–As–Fe 109°).", "The formation energy is relative to antiferromagnetic δ-Mn (lower in r²SCAN than its usual form), ferromagnetic bcc Fe and black As (not its usual form).", "In its magnetic order, a distortion strains the crystal by up to 0.8% and shifts atoms by up to 0.05 Å, which is averaged out in the structure that is given."]}, "run_times": {"relaxation_and_ground_state": ["The learned potential PET-OMat, first guess at the structure, which DFT may not use (4 atoms): 7 s on 4 vCPUs (Intel Xeon).", "r²SCAN single point (4 atoms, 6×6×6 k-mesh, spin-polarised): 49 s on 4 vCPUs (Intel Xeon).", "r²SCAN relaxation (4 atoms, 9×9×9 k-mesh, spin-polarised, 11 steps): 21 s on 4 vCPUs (Intel Xeon).", "r²SCAN relaxation, 4 runs (spin-polarised): from 12 s (8 atoms, 392 k-points, 2 steps) to 36 s (8 atoms, 392 k-points, 18 steps) on 16 vCPUs (Intel Xeon), summing to 77 s.", "r²SCAN single point, 18 runs (spin-polarised): from 3 s (4 atoms, 9×9×9 k-mesh, light settings) to 35 s (8 atoms, 864 k-points) on 4 vCPUs, summing to 4.0 min.", "r²SCAN single point with band energies (8 atoms, 864 k-points, bands at 213 k-points, spin-polarised): 40 s on 16 vCPUs (Intel Xeon).", "Together these used 52 vCPU-minutes."]}}